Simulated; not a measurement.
{"formula": "Ca2Au3Bi", "space_group": "P6/mmm", "property": "electric field gradients and quadrupole couplings", "method": {"name": "r²SCAN", "program": "dft", "known_error": "In our tests on 74 crystals, 83 quadrupole couplings of various elements lay typically 10% from the measured ones, and within 25% four times in five, though small ones can be far off."}, "notes": ["Spin–orbit coupling is left out, which can move the gradients at and beside Au and Bi. In our tests it moved some heavy elements' by next to nothing, and Bi's in Bi₂Se₃ by over half."], "caution": "Some of these results are doubtful; see the notes after them.", "values": {"sites": null}, "structure": {"cell": {"a": 9.681, "c": 3.562}, "sites": [["Ca", "1a", 0, 0, 0], ["Ca", "3f", 0.5, 0, 0], ["Au", "6m", 0.1624, 0.3248, 0.5], ["Bi", "2d", "1/3", "2/3", 0.5]], "relaxed_in": "r²SCAN", "starting_structure": "a calculated one from the Alexandria database"}, "ground_state": {"method": "r²SCAN", "program": "dft", "energy_above_hull_meV_per_atom": 99, "magnetic_order": "none"}, "notes_on_the_results": {"notes": ["The gradients are for atoms at rest. Vzz is the tensor's principal value of largest size, in 10²¹ V/m², and η its asymmetry. C_Q is the size of eQVzz/h, for ²⁰⁹Bi, which has spin 9/2 and Q = −422 mb (arXiv:2503.19488). A site's number counts its element's sites in the structure's order. None is given as a value, since a gradient at Bi didn't settle.", "The gradient at Bi didn't settle, since its Vzz of about +21.33 changes by 13.50 on a coarser mesh of k-points.", "Vzz at other sites: Ca1 under 0.005 in size, Ca2 −0.57, Au +33.7. Vzz at Ca2 is unsure, since it changes much with the k-points.", "At another element's site that isn't called unsure, a coarser mesh of k-points may change the gradient by up to a quarter, or by 0.04 × 10²¹ V/m² where it is small."]}, "run_times": {"this_property": ["r²SCAN single point with electric field gradients (12 atoms, 882 k-points, 800 eV cutoff): 48 s on 16 vCPUs (Intel Xeon).", "r²SCAN single point with electric field gradients (12 atoms, 350 k-points, 800 eV cutoff): 2.2 min on 4 vCPUs (Intel Xeon).", "Together these used 21 vCPU-minutes."]}}